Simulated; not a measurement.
{"film": "amorphous GeO₂", "guest": "Re", "method": "Plane-wave PAW DFT in our DFT code, at Γ, in fixed periodic cells with one added atom of the guest. Many starts were proposed by a learned potential, and r²SCAN found every structure here, with a cutoff of 330 eV, coarse grids and a held total spin. Energies are single points at those structures, with a free spin and the program's search for lower electronic states, in r²SCAN, r²SCAN+rVV10 and PBEsol at 570 eV, and in HSE06 and DD-PBE0 at 510 eV. (The cutoffs are smooth, and the program's warnings quote their upper ends, 10% higher.) Another method may prefer another site, spin or path than r²SCAN's. DD-PBE0 is PBE0 with 1/ε∞ of exact exchange, here 0.4. A full shell with a wide gap was tested for a magnetic state only in r²SCAN. There is no spin–orbit coupling, and no thermal or zero-point term. A cell's highest filled and lowest empty Kohn–Sham levels are given where they lie at the guest, shifted for its images, which can put them outside the gap.", "cells": "The film is modelled by 6 periodic cells, with no surface, which were chosen from 11 for a low energy and a wide gap. First the learned potential PET-MAD-S 1.6 quenched them from the melt at a median rate of about 60 K/ps, with springs to keep hot anions from pairing. r²SCAN, in an earlier build of our DFT code, then aged each by keeping whichever of over 100 local disturbances lowered it, and r²SCAN+rVV10 relaxed it to zero stress. This record uses 2 of them.", "check_against_measurements": "We found no measured energy of solution or charge level to check these against. Ten ions' bonds in silica, two silicate glasses and As₂Se₃ were a mean of 3.7% from those in X-ray absorption, and mostly too long, which missed our mark of 3%. The measured ions have compensating charges nearby, which these lack, and six are in a glass of another composition.", "known_errors": "Cells scatter by a median 0.14 eV, and in 10 trials another seed's first search moved the stablest energy by a mean of 0.15 eV (each about 6% of a typical one), and at worst by 0.65 eV. In cells four times as large, 9 energies at charge +1 moved by a mean of 0.02 eV (about 1%), 16 at +2 by 0.10 eV (2%), and 10 at higher charges by 0.25 eV (5%), and at worst by 0.53 eV. About a tenth of charged sites have a potential that is centred away from the guest, and can be further off. VASP's r²SCAN, at the same structures, differed from 21 energies of solution by a mean of 0.04 eV (1.5%). A search twice as hard found a site over 0.1 eV lower for 16 of 81 charges, and ended that much higher for 3. Real films have rarer and deeper sites, and other defects, than a few small cells do, and their density may differ.", "film_alone": {"atoms_in_a_cell": {"Ge": 36, "O": 72}, "density_g_per_cm3": 3.45, "r²SCAN_permittivity_at_Γ_as_a_median_of_three_cells": {"static": 5.12, "optical": 2.5}, "gap_at_Γ_eV": {"r²SCAN": 4.08, "r²SCAN+rVV10": 4.04, "PBEsol": 3.39, "HSE06": 5.33, "DD-PBE0": 7.73}}, "definitions": "An energy of solution is that of moving one atom from its own crystal (hcp Re, relaxed in each semilocal method on a dense mesh), or from the vacuum, to the lowest site found in a cell. Any electrons go to or from the middle of that method's gap. A real contact sets another Fermi level, and each eV higher adds the charge × 1 eV, so a negative energy needn't mean that the metal dissolves. A charge is the whole cell's, and needn't be the guest's oxidation state. Its images are corrected by Kumagai and Oba's scheme. Charges from 0 to +3 were tried. A learned potential relaxed over 100 starts in a cell, in its voids and its bonds, and at each charge r²SCAN relaxed the lowest few and some others. The guest replaces no atom, so a slow reaction with the film could end lower. A charge has values only if r²SCAN leaves no loose electron, hole or spin in the film in at least half of the cells, though the film's own bonds may take up or give a pair of electrons. A level under 0 or over the gap lies in a band. Two of the film's atoms count as bonded up to 0.33 Å over their covalent radii's sum, unless both are Si, Ge, B or P and they share two or more N, O or C neighbours. A bond is listed as broken or made only if their distance also changes by over 0.5 Å, and a metal's contacts with metals, Si or Ge aren't listed.", "stablest_charge_at_mid-gap": {"r²SCAN": "+1", "r²SCAN+rVV10": "+1", "PBEsol": "+1", "HSE06": "+1", "DD-PBE0": "+1"}, "its_mean_energy_of_solution_eV": {"from_its_crystal": {"r²SCAN": 1.02, "r²SCAN+rVV10": 1.06, "PBEsol": 1.11}, "from_the_free_atom": {"r²SCAN": -6.48, "r²SCAN+rVV10": -6.9, "PBEsol": -7.68, "HSE06": -5.84, "DD-PBE0": -5.23}}, "references'_moments_μB": {"the_free_atom": 5.0}, "mean_charge_levels_over_the_valence_edge_eV": {"r²SCAN": {"+3/+2": 1.11, "+2/+1": 1.5}, "r²SCAN+rVV10": {"+3/+2": 1.14, "+2/+1": 1.5, "+1/0": 3.32}, "PBEsol": {"+3/+2": 0.94, "+2/+1": 1.38, "+1/0": 3.11}, "HSE06": {"+3/+2": 2.16, "+2/+1": 2.18, "+1/0": 4.14}, "DD-PBE0": {"+3/+1": 3.55, "+1/0": 5.4}}, "methods_agree_on": {"the_stablest_charge": true, "the_sign_from_its_crystal": true, "the_sign_from_the_free_atom": true}, "by_charge": {"0": {"mean_from_its_crystal_eV": {"r²SCAN+rVV10": 2.36, "PBEsol": 2.52}, "mean_from_the_free_atom_eV": {"r²SCAN+rVV10": -5.6, "PBEsol": -6.26, "HSE06": -4.37, "DD-PBE0": -3.7}, "r²SCAN_lowest_sites": {"cell 1": {"film's_bonds_changed": {"broken": {"Ge–O": 7}, "made": {"Ge–O": 3}}, "neighbours_Å": "O 1.71, O 1.94, O 1.97, Ge 2.42", "guest's_Bader_charge_e": 1.64, "cell's_moment_μB": 1.0, "guest's_Hirshfeld_moment_μB": 0.64, "highest_filled_level": {"over_the_film's_valence_edge_eV": 4.13, "share_on_the_guest": 0.5}, "atoms_within_3.6_Å_of_the_guest_xyz": "O 1.20 -1.20 -0.22; O 0.49 1.52 1.09; O -1.95 -0.20 0.20; Ge 0.30 1.26 -2.04; Ge 1.28 2.80 0.21; O -0.96 -2.90 -0.66; O -1.09 -1.67 2.43; Ge -2.51 -1.22 1.49; O 0.76 2.94 -1.44"}, "cell 2": {"from_its_crystal_eV": 1.96, "film's_bonds_changed": {"broken": {"Ge–O": 4}, "made": {"Ge–O": 1}}, "neighbours_Å": "O 1.94, O 1.96, O 1.98, O 2.06, O 2.08, O 2.10", "cell's_moment_μB": 3.0, "guest's_Hirshfeld_moment_μB": 2.2, "highest_filled_level": {"over_the_film's_valence_edge_eV": 2.82, "share_on_the_guest": 0.55}, "atoms_within_3.6_Å_of_the_guest_xyz": "O -0.02 0.55 -1.86; O 1.93 0.30 0.08; O 0.49 -1.90 -0.25; O -0.71 1.90 0.35; O -2.03 -0.45 -0.04; O -0.56 -0.55 1.95; Ge -2.46 -0.92 1.77; Ge 0.08 -2.73 -1.72; Ge 1.01 -0.12 -3.09; Ge 2.98 -0.42 1.26; Ge -2.60 -1.32 -1.52; Ge -1.61 2.32 1.76; Ge 0.61 -1.33 3.06; O 2.16 -0.58 2.81"}}}, "+1": {"mean_from_its_crystal_eV": {"r²SCAN": 1.02, "r²SCAN+rVV10": 1.06, "PBEsol": 1.11}, "mean_from_the_free_atom_eV": {"r²SCAN": -6.48, "r²SCAN+rVV10": -6.9, "PBEsol": -7.68, "HSE06": -5.84, "DD-PBE0": -5.23}, "r²SCAN_lowest_sites": {"cell 1": {"from_its_crystal_eV": 0.78, "charge_correction_in_that_eV": 0.23, "film's_bonds_changed": {"broken": {"Ge–O": 7}, "made": {"Ge–O": 3}}, "neighbours_Å": "O 1.67, O 1.88, O 1.92, Ge 2.50, O 2.72", "guest's_Bader_charge_e": 1.9, "cell's_moment_μB": 0, "highest_filled_level": {"over_the_film's_valence_edge_eV": 2.02, "share_on_the_guest": 0.66}, "atoms_within_3.6_Å_of_the_guest_xyz": "O 1.40 -0.90 -0.06; O -1.80 -0.02 0.54; O 0.47 1.55 1.03; Ge 0.45 1.33 -2.07; O -0.82 -2.51 -0.63; Ge 1.31 2.89 0.26; Ge -2.44 -1.15 1.75; O -1.00 -1.65 2.59; O 0.83 2.98 -1.42; O 0.39 -1.73 -3.10"}, "cell 2": {"from_its_crystal_eV": 1.25, "charge_correction_in_that_eV": 0.34, "film's_bonds_changed": {"broken": {"Ge–O": 4}, "made": {"Ge–O": 1}}, "neighbours_Å": "O 1.86, O 1.90, O 1.92, O 1.93, O 2.08, O 2.10", "guest's_Bader_charge_e": 2.62, "cell's_moment_μB": 2.0, "guest's_Hirshfeld_moment_μB": 1.41, "highest_filled_level": {"over_the_film's_valence_edge_eV": 1.47, "share_on_the_guest": 0.49}, "lowest_empty_level": {"over_the_film's_valence_edge_eV": 2.61, "share_on_the_guest": 0.53}, "atoms_within_3.6_Å_of_the_guest_xyz": "O 1.84 0.23 0.14; O 0.27 -1.85 -0.36; O -0.77 1.71 0.43; O 0.04 0.65 -1.82; O -2.00 -0.54 -0.09; O -0.55 -0.60 1.93; Ge -2.46 -1.02 1.73; Ge 1.01 -0.02 -3.11; Ge 2.99 -0.45 1.32; Ge 0.02 -2.72 -1.88; Ge -1.67 2.23 1.83; Ge -2.64 -1.35 -1.58; Ge 0.60 -1.33 3.10; O 1.70 2.34 2.08"}}}, "+2": {"mean_from_its_crystal_eV": {"r²SCAN": 1.56, "r²SCAN+rVV10": 1.57, "PBEsol": 1.43}, "mean_from_the_free_atom_eV": {"r²SCAN": -5.95, "r²SCAN+rVV10": -6.39, "PBEsol": -7.36, "HSE06": -5.35, "DD-PBE0": -4.71}, "r²SCAN_lowest_sites": {"cell 1": {"from_its_crystal_eV": 1.13, "charge_correction_in_that_eV": 1.06, "film's_bonds_changed": {"broken": {"Ge–O": 7}, "made": {"Ge–O": 3}}, "neighbours_Å": "O 1.67, O 1.83, O 1.84, O 2.43, Ge 2.63", "guest's_Bader_charge_e": 2.19, "cell's_moment_μB": 1.0, "guest's_Hirshfeld_moment_μB": 0.78, "highest_filled_level": {"over_the_film's_valence_edge_eV": -0.35, "share_on_the_guest": 0.55}, "lowest_empty_level": {"over_the_film's_valence_edge_eV": 1.45, "share_on_the_guest": 0.65}}, "cell 2": {"from_its_crystal_eV": 1.99, "charge_correction_in_that_eV": 1.25, "film's_bonds_changed": {"broken": {"Ge–O": 4}, "made": {"Ge–O": 1}}, "neighbours_Å": "O 1.83, O 1.84, O 1.85, O 1.86, O 2.06, O 2.06", "guest's_Bader_charge_e": 2.9, "cell's_moment_μB": 1.0, "guest's_Hirshfeld_moment_μB": 0.68, "highest_filled_level": {"over_the_film's_valence_edge_eV": 0.29, "share_on_the_guest": 0.48}, "lowest_empty_level": {"over_the_film's_valence_edge_eV": 1.04, "share_on_the_guest": 0.5}}}}, "+3": {"mean_from_its_crystal_eV": {"r²SCAN+rVV10": 2.45, "PBEsol": 2.19}, "mean_from_the_free_atom_eV": {"r²SCAN": -5.01, "r²SCAN+rVV10": -5.51, "PBEsol": -6.59, "HSE06": -4.85, "DD-PBE0": -4.62}, "r²SCAN_lowest_sites": {"cell 1": {"charge_correction_in_that_eV": 2.29, "film's_bonds_changed": {"broken": {"Ge–O": 3}, "made": {"Ge–O": 3}}, "neighbours_Å": "O 1.65, O 1.92, O 2.02, O 2.03, O 2.06", "guest's_Bader_charge_e": 2.47, "cell's_moment_μB": 0, "highest_filled_level": {"over_the_film's_valence_edge_eV": 0.53, "share_on_the_guest": 0.56}, "lowest_empty_level": {"over_the_film's_valence_edge_eV": 2.04, "share_on_the_guest": 0.5}, "atoms_within_3.6_Å_of_the_guest_xyz": "O 1.41 0.82 0.24; O -1.07 0.82 -1.36; O 0.64 -1.45 -1.26; O -1.38 0.87 1.21; O -0.15 -1.14 1.71; Ge -1.10 0.05 2.85; O 0.74 0.48 -3.24; Ge 1.38 -3.03 -0.70; Ge -1.39 0.81 -3.11; Ge 1.00 -2.43 2.36; O 1.90 -2.86 0.95"}, "cell 2": {"from_its_crystal_eV": 2.07, "charge_correction_in_that_eV": 1.99, "film's_bonds_changed": {"broken": {"Ge–O": 4}, "made": {"Ge–O": 3}}, "guest's_Bader_charge_e": 2.59, "cell's_moment_μB": 2.0, "guest's_Hirshfeld_moment_μB": 1.41, "highest_filled_level": {"over_the_film's_valence_edge_eV": 0.14, "share_on_the_guest": 0.52}, "lowest_empty_level": {"over_the_film's_valence_edge_eV": 1.88, "share_on_the_guest": 0.59}, "atoms_within_3.6_Å_of_the_guest_xyz": "O 1.38 1.04 -0.63; O 0.51 -0.49 1.70; O -1.02 -0.70 -1.43; O -1.21 1.47 0.39; O 1.05 -1.80 -0.55; O -1.81 -1.61 1.08; Ge -0.32 -2.32 -1.67; Ge -0.13 0.22 3.19; Ge 3.16 0.85 -0.41; O 0.57 1.81 3.03"}}}}, "doubts": ["The cells are too small for a higher charge, which may be stabler."], "run_times": ["the guest's starting places, by geometry alone, 2 runs: 8 to 12 s each on 4 vCPUs (AMD EPYC 9755).", "relaxations with a learned potential, and not DFT, 16 runs (109 atoms): 5 to 26 s each on one shared H100.", "relaxations at each charge, in r²SCAN at the searches' cutoff, in our DFT code, 2 runs (109 atoms): 252 to 264 s each on one H100.", "single points in r²SCAN, then r²SCAN+rVV10, then PBEsol, with the search for lower states, in our DFT code, 10 runs (108 to 109 atoms): 54 to 1,416 s each on 8 vCPUs (AMD EPYC, AMD EPYC 9755).", "single points in HSE06, then DD-PBE0, with the search for lower states, in our DFT code, 2 runs (108 atoms): 15 s each on one H200.", "relaxations at each charge, in r²SCAN at the searches' cutoff, in our DFT code, 2 runs (109 atoms): 1,958 to 2,042 s each on 4 vCPUs (AMD EPYC 9755).", "single points in HSE06, then DD-PBE0, with the search for lower states, in our DFT code, 8 runs (109 atoms): 37 to 72 s each on one H100.", "relaxations of the film with the guest taken out, in r²SCAN at the searches' cutoff, in our DFT code, 2 runs (108 atoms): 785 to 1,007 s each on 4 vCPUs (AMD EPYC 9755).", "single points in r²SCAN, with the search for lower states, in our DFT code, 2 runs (108 atoms): 308 to 341 s each on 8 vCPUs (AMD EPYC 9755).", "the free atom in r²SCAN, in our DFT code (1 atoms): 25 s on 8 vCPUs (AMD EPYC).", "the free atom in r²SCAN+rVV10, in our DFT code (1 atoms): 38 s on 8 vCPUs (AMD EPYC).", "the free atom in PBEsol, in our DFT code (1 atoms): 18 s on 8 vCPUs (AMD EPYC).", "the free atom in HSE06, in our DFT code (1 atoms): 29 s on 8 vCPUs (AMD EPYC).", "the free atom in DD-PBE0, in our DFT code (1 atoms): 40 s on 8 vCPUs (AMD EPYC 9755).", "the guest's own crystal, relaxed in r²SCAN, in our DFT code (2 atoms): 18 s on 8 vCPUs (AMD EPYC).", "the guest's own crystal, relaxed in r²SCAN+rVV10, in our DFT code (2 atoms): 19 s on 8 vCPUs (AMD EPYC).", "the guest's own crystal, relaxed in PBEsol, in our DFT code (2 atoms): 13 s on 8 vCPUs (AMD EPYC)."]}